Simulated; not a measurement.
{"formula": "GaTi4S8", "space_group": "F-43m", "property": "Bader charges", "method": {"name": "r²SCAN, with Bader's analysis of the density", "program": "our DFT code", "known_error": "In our tests on over 100 crystals, our DFT code's and VASP's mean charges of an element differed by 0.01 e in the median, and by about 0.3 e at most, in perchlorates, where our DFT code's match a calculation with all the electrons."}, "notes": ["A Bader charge is not an oxidation state: in a salt it's usually smaller, and in an alloy it also counts how the atoms share the space.", "Our own script averages the atoms' charges, and gives any maximum of the density on a bond between two like atoms of a non-metal or metalloid to those atoms.", "Electrons between the atoms, as in an electride, count as an atom's unless the density has a maximum there.", "The remaining notes are on the crystal's structure and ground state.", "Without a U, r²SCAN can turn an insulating sulfide or selenide with moments into a metal, as r²SCAN did GaV₄S₈ in our tests, though most such metals had no gap in HSE06 either.", "r²SCAN can give a metal moments that are too large, or that the real one lacks, and can choose the wrong order."], "structure": {"cell": {"a": 9.998}, "sites": [["Ga", "4a", 0, 0, 0], ["Ti", "16e", 0.3873, 0.3873, 0.3873], ["S", "16e", 0.1324, 0.1324, 0.1324], ["S", "16e", 0.6241, 0.6241, 0.6241]], "relaxed_in": "r²SCAN", "starting_structure": "a calculated one from the Materials Project"}, "values": {"mean_charges_e": {"Ga": 1.33, "Ti": 1.76, "S": -1.05}, "mean_basin_volumes_Å3": {"Ga": 12.9, "Ti": 9.3, "S": 25.0}}, "ground_state": {"method": "r²SCAN", "program": "our DFT code", "energy_above_hull_meV_per_atom": 0, "magnetic_order": "antiferromagnetic"}, "run_times": {"this_property": ["Our DFT code, r²SCAN single point with Bader charges (26 atoms, 216 k-points, spin-polarised): 1.8 min on 16 vCPUs (Intel Xeon)."]}}